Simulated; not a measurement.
{"formula": "Mg4IrPdSi2", "space_group": "P-6m2", "property": "Bader charges", "method": {"name": "r²SCAN, with Bader's analysis of the density", "program": "our DFT code", "known_error": "In our tests on over 100 crystals, our DFT code's and VASP's mean charges of an element differed by 0.01 e in the median, and by about 0.3 e at most, in perchlorates, where our DFT code's match a calculation with all the electrons."}, "notes": ["Sites are numbered by element in the order of the structure's list, and are given only where an element's atoms differ by 0.05 e or more.", "A Bader charge is not an oxidation state: in a salt it's usually smaller, and in an alloy it also counts how the atoms share the space.", "Our own script averages the atoms' charges, and gives any maximum of the density on a bond between two like atoms of a non-metal or metalloid to those atoms.", "Electrons between the atoms, as in an electride, count as an atom's unless the density has a maximum there.", "The values leave out spin–orbit coupling."], "structure": {"cell": {"a": 4.23, "c": 8.682}, "sites": [["Mg", "2g", 0, 0, 0.3328], ["Mg", "2h", "1/3", "2/3", 0.161], ["Ir", "1a", 0, 0, 0], ["Pd", "1d", "1/3", "2/3", 0.5], ["Si", "1e", "2/3", "1/3", 0], ["Si", "1f", "2/3", "1/3", 0.5]], "relaxed_in": "r²SCAN", "starting_structure": "a calculated one from the Open Quantum Materials Database"}, "values": {"mean_charges_e": {"Mg": 1.56, "Ir": -3.43, "Pd": -2.38, "Si": -0.2}, "charges_of_unlike_sites_e": {"Si1": 0.14, "Si2": -0.55}, "mean_basin_volumes_Å3": {"Mg": 6.3, "Ir": 37.5, "Pd": 31.3, "Si": 20.4}}, "ground_state": {"method": "r²SCAN", "program": "our DFT code", "energy_above_hull_meV_per_atom": 5, "magnetic_order": "none"}, "run_times": {"this_property": ["Our DFT code, r²SCAN single point with Bader charges (8 atoms, 864 k-points): 25 s on 4 vCPUs (AMD EPYC)."]}}